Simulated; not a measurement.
{"formula": "UTeI", "space_group": "Pmmn", "property": "magnetic ground state among collinear orders", "method": {"name": "r²SCAN+rVV10", "program": "dft", "known_error": "On compounds of Ce, Yb and the actinides in our tests, it told rightly whether a magnet has a net moment or is an antiferromagnet in 29 of 41, and gave moments to 30 of 43 that have no magnetic order. Its competing phases and elements may have used any of our builds. Put on one zero, their energies agreed within 0.13 meV per atom in nine of ten, but about one magnetic run in fifty ended in another state."}, "notes": ["The moments are spins alone, and a site's is that within a sphere whose radius is about 0.4 of its atom's shortest bond.", "The values with spin–orbit coupling rest on a further run, with no atom moved and the spins started along c. All the others leave it out. A small change in an actinide's spin doesn't show that the coupling matters little.", "A partly filled 5f shell has several states in r²SCAN, and a calculation can end in one that is up to 0.1 eV per atom above the lowest, with another gap and another ranking of the magnetic orders.", "The moments on uranium are the spins alone, without the orbital moment, which opposes the spin and is usually as large or larger. The real moments on uranium, and their order, may be quite different, or they may vanish.", "The fillings of the 5f orbitals in these states weren't compared, so some of the difference between them may not be a coupling of the spins.", "r²SCAN puts the filled 5f levels of uranium too high and the empty ones too low, so the real gap may be much wider than r²SCAN's.", "With spin–orbit coupling a gap in r²SCAN+rVV10 is usually too narrow, so it needn't be nearer the real one than the gap without."], "caution": "Some of these results are doubtful; see the notes after them.", "structure": {"origin_choice": 2, "cell": {"a": 4.517, "b": 6.27, "c": 8.722}, "sites": [["U", "2a", 0.25, 0.25, 0.1427], ["Te", "2b", 0.25, 0.75, 0.1144], ["I", "2b", 0.25, 0.75, 0.6076]], "relaxed_in": "r²SCAN+rVV10", "starting_structure": "a calculated one from the Alexandria database"}, "values": {"magnetic_order": "antiferromagnetic", "kind_of_order_is_decided_in_this_method": true, "net_moment_μB_per_formula_unit": 0.0, "site_moments_μB": {"U": [2.81, -2.81]}, "with_spin_orbit": {"sizes_of_spin_moments_μB": {"U": 2.67}}, "without_it_on_the_same_k_points": {"sizes_of_spin_moments_μB": {"U": 2.81}}, "list_of_orders": [{"order": "spins opposed in half of the U–U pairs at 4.44 Å, half at 4.47 Å, all at 6.25 Å and half at 7.44 Å", "energy_meV_per_magnetic_atom": -28}, {"order": "the ground state's order (spins opposed in none of the U–U pairs at 4.44 Å, half at 4.47 Å, all at 6.25 Å and half at 7.44 Å)", "energy_meV_per_magnetic_atom": -23}, {"order": "spins opposed in all of the U–U pairs at 4.44 Å, half at 4.47 Å, all at 6.25 Å and half at 7.44 Å", "energy_meV_per_magnetic_atom": -17.7}, {"order": "parallel spins", "energy_meV_per_magnetic_atom": 0}]}, "ground_state": {"method": "r²SCAN+rVV10", "program": "dft", "energy_above_hull_meV_per_atom": 77}, "notes_on_the_results": {"notes": ["By their coarse meshes of k-points, the list's energies can be several meV off.", "Spins are parallel out to 4.52 Å, and opposed in half of the U–U pairs at 4.60 Å and in all at 6.27 Å. The spins form alternating (012) layers, 3.6 Å apart. The pairs that Te bridges at over 140° are U–Te–U at 6.27 Å (171°), all opposed.", "This is the lowest state found from 14 collinear starts. The list's distances and energies, per U, are from rougher runs with fewer k-points, on the structure relaxed from parallel spins. With the two compared states relaxed and with the full k-points, this state lies 43 meV per U below parallel spins. The order that is lowest in the list ends 3.3 meV per U above this one. The list leaves out further states, from +0.1 up. In the list, the state at 0 is a metal.", "In its magnetic order, a distortion shifts atoms by up to 0.02 Å, which is averaged out in the structure that is given."]}}